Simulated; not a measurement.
{"title": "On MgF₂(110), one Mg atom takes 1 py", "sort": "ligand addition", "process": "A model of a step in thermal atomic layer etching. Materials and reagents are varied systematically, so this pair needn't be a known or workable etch.", "surface": "MgF₂(110). The reacting atom is one of the top Mg atoms, chosen for its low coordination. It starts with 5 F as neighbours, of which no F is terminal.", "notation": "Each energy is that of its equation's right side less the left, so it's negative where energy is released. What isn't in square brackets is a gas. py is pyridine.", "series": [{"series": "On fluorides and fluorinated surfaces, a metal atom takes 1 py", "what_changes": "the surface", "here": "MgF₂(110)"}, {"series": "On the (110) face of a rutile difluoride, a metal atom takes 1 py", "what_changes": "the compound", "here": "MgF₂"}, {"series": "On MgF₂(110), one Mg atom takes 1 of a neutral base", "what_changes": "the ligand", "here": "py"}, {"series": "On MgF₂(110), one Mg atom takes one py after another", "what_changes": "their number", "here": 1}], "method": {"slab": "The slab was cut from the crystal, at r²SCAN+rVV10's lattice, as a stoichiometric and nonpolar one whose ending the learned potential PET-MAD chose. Both its sides were relaxed in r²SCAN+rVV10 before its lowest atoms were held. For this record DFT relaxed all but the 40 held atoms of the slab's 144 (Mg₄₈F₉₆), in a periodic cell of 13.02 by 13.78 Å at 62° (1.58 nm²) that is 30 Å high.", "dft": "Plane-wave PAW DFT in our DFT code, with a cutoff of 570 eV (around which the plane waves fade out), the Γ point alone, Gaussian smearing of 0.02 eV and a dipole correction. Each gas is one molecule in a box, at the same cutoff. Structures were converged on r²SCAN+rVV10's own forces, to 0.03 eV/Å unless a doubt says otherwise, by our optimiser, in which a learned potential only chooses the next point. Each energy is then a single point with a search for lower electronic states, magnetic ones included. The values in HSE06-D3(BJ), rev-vdW-DF2, RPBE and ωB97M-V are such single points on r²SCAN+rVV10's structures, and not those methods' own minima or saddles. RPBE has no dispersion term, so can put a state that dispersion binds, as it does a large adsorbed molecule, far too high.", "search": "Each changed surface was searched with the potential PET-MAD-S 1.6, learned from r²SCAN without spin, with D3(BJ) added, in 144 to 528 relaxations from random starts, short hot dynamics, ligands placed anew and hops of anions. Only forms in which every ligand is whole and bonded to the reacting atom, and no other metal atom has moved by over 1.6 Å, were counted. Those counts include a deeper search, from new starts and with more moves of anions, for the surface without its Mg atom and 2 F. The vacancy was also searched without the limit on moves. Molecules' shapes and spins were searched with the learned potential OrbMol-v2. DFT relaxed the lowest one or few of each, and its own lowest is given. A lower form may exist.", "crystal": "The bulk crystal is MgF₂ in the space group P4_2/mnm, relaxed in r²SCAN+rVV10, with a 5×5×7 mesh of k-points."}, "known_errors": ["This sort of step hasn't been checked against measurements on surfaces.", "A search with twice the effort and another seed led DFT to a form of one of the changed surfaces over 0.1 eV lower in 11 of 46 repeated cases (by up to 1.33 eV). Those repeats were made without any deeper search. On halides, slabs with 1.5 to 2.1 times the atoms changed 12 cases' energies by 0.076 eV on average (2.1% of their mean size), and by at most 0.22. VASP, on the same structures and where it found the same total moments, changed 26 cases' energies by 0.035 eV on average (1.3% of their mean size), and by at most 0.18. A finer k-mesh changed 24 cases' energies by 0.007 eV on average (0.2% of their mean size), and by at most 0.08.", "With two or more ligands on the atom, one search alone can miss a far lower form. ", "Molecules and crystals passed our check of the changes between like cases, against measured or tabulated enthalpies, which include the vibrations that these energies lack. r²SCAN+rVV10's mean errors, with their shares of the enthalpies' mean size, were 0.17 eV (5%) for 19 sublimations of halides, 0.10 eV (9%) for 13 gaseous dimers and adducts, 0.31 eV (33%) for 9 gas reactions that each exchange two to four F for Cl (half of it from InF₃ alone) and 0.33 eV (35%) for 4 reactions that form gaseous acetylacetonates. In the first two groups its values mostly lie above the enthalpies. On r²SCAN+rVV10's structures the four shares were 4, 8, 50 and 52% in HSE06-D3(BJ); 11, 10, 39 and 46% in rev-vdW-DF2; 43, 42, 41 and 53% in RPBE; 4, 5, 35 and 24% in ωB97M-V.", "Energies are electronic ones, extrapolated to no smearing, with no zero-point, thermal or entropy terms and no spin–orbit coupling. They hold for this slab and coverage, and the slab's size wasn't varied for this case.", "These are differences between minima. No barrier was calculated, nor any decomposition of the ligands, and each gas is the one written molecule, though some would condense or form larger ones."], "values": [{"quantity": "energy to take up the last ligand", "definition": "[the starting surface] + pyridine → [the surface with 1 py on its Mg atom]", "eV": {"r²SCAN+rVV10": -1.52, "HSE06-D3(BJ)": -1.52, "rev-vdW-DF2": -1.36, "RPBE": -0.69, "ωB97M-V": -1.5}, "agreement": "The 4 methods with dispersion agree on the sign, and span 0.16 eV, or 11% of r²SCAN+rVV10's value. RPBE, without dispersion, has the same sign as r²SCAN+rVV10."}, {"quantity": "energy for the atom to leave with its ligands", "definition": "[the surface with 1 py on its Mg atom] → [the surface without its Mg atom and 2 F] + MgF₂(py)", "eV": {"r²SCAN+rVV10": 6.23, "HSE06-D3(BJ)": 6.01, "rev-vdW-DF2": 5.42, "RPBE": 3.89, "ωB97M-V": 6.01}, "agreement": "The 4 methods with dispersion agree on the sign, and span 0.81 eV, or 13% of r²SCAN+rVV10's value. RPBE, without dispersion, has the same sign as r²SCAN+rVV10."}, {"quantity": "energy for the atom to leave as its plain halide", "definition": "[the starting surface] → [the surface without its Mg atom and 2 F] + MgF₂", "eV": {"r²SCAN+rVV10": 6.21, "HSE06-D3(BJ)": 5.95, "rev-vdW-DF2": 5.42, "RPBE": 4.37, "ωB97M-V": 5.95}, "agreement": "The 4 methods with dispersion agree on the sign, and span 0.79 eV, or 13% of r²SCAN+rVV10's value. RPBE, without dispersion, has the same sign as r²SCAN+rVV10."}, {"quantity": "energy of the whole removal from this site", "definition": "[the starting surface] + pyridine → [the surface without its Mg atom and 2 F] + MgF₂(py)", "eV": {"r²SCAN+rVV10": 4.71, "HSE06-D3(BJ)": 4.49, "rev-vdW-DF2": 4.05, "RPBE": 3.21, "ωB97M-V": 4.51}, "agreement": "The 4 methods with dispersion agree on the sign, and span 0.66 eV, or 14% of r²SCAN+rVV10's value. RPBE, without dispersion, has the same sign as r²SCAN+rVV10."}, {"quantity": "energy of the vacancy's healing", "definition": "[the surface without its Mg atom and 2 F] → [the surface without its Mg atom and 2 F, with its other metal atoms free to change sites]", "eV": {"HSE06-D3(BJ)": -0.99, "rev-vdW-DF2": -1.0, "RPBE": -0.99, "ωB97M-V": -1.03}}, {"quantity": "energy of the whole removal from the bulk crystal", "definition": "[one Mg atom's share of the bulk crystal] + pyridine → MgF₂(py)", "eV": {"r²SCAN+rVV10": 2.88, "HSE06-D3(BJ)": 2.77, "rev-vdW-DF2": 2.45, "RPBE": 1.87, "ωB97M-V": 2.74}, "agreement": "The 4 methods with dispersion agree on the sign, and span 0.43 eV, or 15% of r²SCAN+rVV10's value. RPBE, without dispersion, has the same sign as r²SCAN+rVV10."}], "notes": ["The energies of leaving and removal are to the vacancy at the atom's own site. Adding the energy of healing gives them once its neighbours have moved."], "states": {"about": "All of these are r²SCAN+rVV10's, unless a key names another method. An atom's number is its place in the cell, and a bonded neighbour is any atom within about 1.3 times the sum of the covalent radii. A slab's gap and edges are those of the whole thin slab at its k-points, surface states and underside included, so they aren't the material's own. Where a molecule has no bound empty level, its LUMO is a state of its box. The dipole is the whole cell's, and is positive where its positive end is on top. Numbers differ from state to state. Positions are those of the reacting atom, its ligands and their bonded neighbours, or of the atoms around a vacancy, with the vacuum along +z.", "each": [{"state": "the starting surface", "formula": "Mg₄₈F₉₆", "bonded_neighbours_Å": {"Mg47": "F111 1.91, F96 1.96, F128 1.96, F121 1.96, F118 1.96"}, "bonds_that_tie_it_to_the_surface_Å": {"Mg47": [1.91, 1.96, 1.96, 1.96, 1.96]}, "bader_charges_e": {"Mg47": 1.8}, "gap_eV": {"r²SCAN+rVV10": 6.8, "HSE06-D3(BJ)": 8.13}, "band_edges_from_the_vacuum_eV": {"r²SCAN+rVV10": {"highest_filled": -9.19, "lowest_empty": -2.39}, "HSE06-D3(BJ)": {"highest_filled": -10.33, "lowest_empty": -2.2}}, "dipole_e_Å": 0.01, "positions_Å": "Mg47 3.25 3.04 13.72; F96 2.03 4.55 13.90; F111 3.25 3.04 11.81; F118 4.48 1.52 13.90; F121 4.49 4.55 13.90; F128 2.03 1.52 13.91"}, {"state": "the surface with 1 py on its Mg atom", "formula": "Mg₄₈C₅H₅NF₉₆", "other_starts_relaxed_by_dft_lie_higher_by_eV": [0.0], "bonded_neighbours_Å": {"Mg47": "F121 2.00, F128 2.00, F118 2.00, F96 2.00, F111 2.03, N145 2.18"}, "bonds_that_tie_it_to_the_surface_Å": {"Mg47": [2.0, 2.0, 2.0, 2.0, 2.03]}, "ligands'_bonds_to_metal_atoms_Å": ["py: N145–Mg47 2.18"], "rise_from_its_starting_place_Å": 0.19, "bader_charges_e": {"Mg47": 1.79, "N145": -1.37, "sum over the ligands": 0.04}, "gap_eV": {"r²SCAN+rVV10": 4.94, "HSE06-D3(BJ)": 5.74}, "band_edges_from_the_vacuum_eV": {"r²SCAN+rVV10": {"highest_filled": -7.12, "lowest_empty": -2.19}, "HSE06-D3(BJ)": {"highest_filled": -7.54, "lowest_empty": -1.8}}, "dipole_e_Å": 0.82, "positions_Å": "Mg47 3.26 3.04 13.91; F96 2.01 4.60 13.84; F111 3.26 3.04 11.88; F118 4.51 1.47 13.84; F121 4.50 4.60 13.84; F128 2.01 1.48 13.84; N145 3.26 3.03 16.09; C146 2.39 2.28 16.78; C147 2.36 2.25 18.17; C148 3.26 3.03 18.87; C149 4.15 3.82 18.17; C150 4.12 3.79 16.78; H151 1.68 1.69 16.21; H152 1.64 1.62 18.67; H153 3.25 3.03 19.96; H154 4.87 4.45 18.67; H155 4.83 4.37 16.21"}, {"state": "pyridine", "formula": "C₅H₅N", "bader_charges_e": {"N1": -1.24}}, {"state": "the surface without its Mg atom and 2 F", "formula": "Mg₄₇F₉₄", "other_starts_relaxed_by_dft_lie_higher_by_eV": [0.09, 0.3], "bonded_neighbours_Å": {"F109": "Mg31 1.88, Mg29 1.89", "F94": "Mg47 1.87, Mg22 1.88", "F116": "Mg46 1.85, Mg34 1.88", "F125": "Mg20 1.86, Mg46 1.88", "Mg47": "F94 1.87, F131 1.89, F112 1.94, F97 2.03, F121 2.07", "Mg36": "F130 1.87, F131 1.88, F117 1.92, F119 2.04, F118 2.06", "Mg22": "F94 1.88, F127 1.89, F96 1.94, F126 1.98, F95 2.09", "Mg20": "F125 1.86, F133 1.90, F124 1.94, F126 1.99, F93 2.02"}, "gap_eV": {"r²SCAN+rVV10": 6.23, "HSE06-D3(BJ)": 7.53}, "dipole_e_Å": 0.28, "positions_Å": "Mg20 -0.02 1.34 13.72; Mg22 0.05 4.73 13.71; Mg36 6.48 4.38 13.76; Mg47 3.29 5.99 13.79; F94 1.91 4.73 13.98; F109 3.29 3.06 11.81; F116 4.62 1.34 13.96; F125 1.82 1.34 13.99"}, {"state": "MgF₂(py)", "formula": "MgC₅H₅NF₂", "bonded_neighbours_Å": {"Mg1": "F3 1.77, F2 1.77, N4 2.09"}, "bader_charges_e": {"Mg1": 1.76, "F2": -0.9, "F3": -0.9, "N4": -1.4}, "homo_lumo_gap_eV": {"r²SCAN+rVV10": 4.66, "HSE06-D3(BJ)": 5.78}, "positions_Å": "Mg1 7.26 7.48 7.33; F2 5.82 8.04 6.45; F3 8.31 6.21 7.99; N4 8.22 9.26 7.87; C5 9.37 9.23 8.56; C6 10.03 10.39 8.93; C7 9.48 11.62 8.57; C8 8.30 11.64 7.85; C9 7.69 10.44 7.52; H10 9.74 8.24 8.81; H11 10.95 10.33 9.49; H12 9.98 12.54 8.85; H13 7.84 12.58 7.56; H14 6.77 10.39 6.96"}, {"state": "MgF₂", "formula": "MgF₂", "bonded_neighbours_Å": {"Mg1": "F3 1.74, F2 1.74"}, "bader_charges_e": {"Mg1": 1.78, "F3": -0.89}}, {"state": "the surface without its Mg atom and 2 F, with its other metal atoms free to change sites", "formula": "Mg₄₇F₉₄", "bonded_neighbours_Å": {"Mg22": "F95 1.91, F110 1.92, F120 1.97, F117 1.98, F127 1.99", "F110": "Mg22 1.92, Mg29 1.98, Mg31 1.99", "F117": "Mg46 1.95, Mg22 1.98, Mg34 2.05", "F95": "Mg22 1.91, Mg47 1.91", "F127": "Mg46 1.99, Mg22 1.99, Mg20 2.01", "F120": "Mg22 1.97, Mg47 1.97, Mg36 1.98", "Mg20": "F94 1.87, F133 1.90, F126 1.96, F93 2.01, F127 2.01", "Mg24": "F97 1.87, F128 1.90, F100 1.96, F99 2.01, F98 2.01"}, "gap_eV": {"r²SCAN+rVV10": 6.66, "HSE06-D3(BJ)": 7.96}, "dipole_e_Å": 0.46}]}, "run_times": ["r²SCAN+rVV10 relaxation in our DFT code, with the learned potential PET-MAD choosing the steps, 7 runs (141 to 155 atoms): 34 to 223 s each on 16 vCPUs (AMD EPYC, Intel Xeon).", "r²SCAN+rVV10 single point in our DFT code, with a search for lower electronic states, 7 runs (141 to 155 atoms): 56 to 240 s each on 16 vCPUs (AMD EPYC, Intel Xeon 6975P-C).", "search for low forms with the learned potential PET-MAD and D3(BJ), 5 runs (141 to 155 atoms): 1,791 to 3,923 s each on 16 vCPUs (AMD EPYC, Intel Xeon).", "search for low forms with the learned potential PET-MAD and D3(BJ) (144 atoms): 3,133 s on 32 vCPUs (AMD EPYC).", "rev-vdW-DF2 single point in our DFT code, with a search for lower electronic states, 4 runs (141 to 155 atoms): 37 to 90 s each on 16 vCPUs (AMD EPYC).", "RPBE single point in our DFT code, with a search for lower electronic states, 4 runs (141 to 155 atoms): 31 to 91 s each on 16 vCPUs (AMD EPYC, Intel Xeon).", "HSE06-D3(BJ) single point in our DFT code, with a search for lower electronic states, 2 runs (144 to 155 atoms): 17 to 20 s each on one H100.", "ωB97M-V single point in our DFT code, with a search for lower electronic states, 3 runs (141 to 144 atoms): 32 to 34 s each on one H200.", "ωB97M-V single point in our DFT code, with a search for lower electronic states (155 atoms): 41 s on one H100.", "search for a molecule's low forms with the learned potential OrbMol-v2, 3 runs (3 to 14 atoms): 19 to 45 s each on 8 vCPUs (AMD EPYC, Intel Xeon).", "r²SCAN+rVV10 relaxation of a molecule in our DFT code, with the learned potential OrbMol-v2 choosing the steps, 3 runs (3 to 14 atoms): 17 to 208 s each on 16 vCPUs (AMD EPYC, Intel Xeon).", "r²SCAN+rVV10 single point of a molecule in our DFT code, with a search for lower electronic states, 3 runs (3 to 14 atoms): 31 to 133 s each on 8 vCPUs (AMD EPYC).", "rev-vdW-DF2 single point of a molecule in our DFT code, with a search for lower electronic states, 3 runs (3 to 14 atoms): 17 to 44 s each on 8 vCPUs (AMD EPYC).", "RPBE single point of a molecule in our DFT code, with a search for lower electronic states, 3 runs (3 to 14 atoms): 12 to 24 s each on 8 vCPUs (AMD EPYC).", "HSE06-D3(BJ) single point of a molecule in our DFT code, with a search for lower electronic states, 2 runs (3 to 11 atoms): 21 to 37 s each on 8 vCPUs (AMD EPYC).", "ωB97M-V single point of a molecule in our DFT code, with a search for lower electronic states, 2 runs (3 to 11 atoms): 62 to 92 s each on 8 vCPUs (AMD EPYC).", "HSE06-D3(BJ) single point in our DFT code, with a search for lower electronic states, 2 runs (141 atoms): 14 to 17 s each on one H200.", "HSE06-D3(BJ) single point of a molecule in our DFT code, with a search for lower electronic states (14 atoms): 47 s on 16 vCPUs (AMD EPYC).", "ωB97M-V single point of a molecule in our DFT code, with a search for lower electronic states (14 atoms): 178 s on 16 vCPUs (Intel Xeon 6975P-C).", "r²SCAN+rVV10 single point of the bulk crystal in our DFT code, with a search for lower electronic states (6 atoms): 4 s on 16 vCPUs (AMD EPYC).", "rev-vdW-DF2 single point of the bulk crystal in our DFT code, with a search for lower electronic states (6 atoms): 4 s on 16 vCPUs (AMD EPYC).", "RPBE single point of the bulk crystal in our DFT code, with a search for lower electronic states (6 atoms): 3 s on 16 vCPUs (AMD EPYC).", "HSE06-D3(BJ) single point of the bulk crystal in our DFT code, with a search for lower electronic states (6 atoms): 53 s on 16 vCPUs (AMD EPYC).", "ωB97M-V single point of the bulk crystal in our DFT code, with a search for lower electronic states (6 atoms): 18 s on one H200."]}